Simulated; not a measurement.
{"formula": "BaCa5As4", "space_group": "C2/m", "property": "orbital make-up of the electronic states", "method": {"name": "r²SCAN+rVV10, with Löwdin's projections of the states", "program": "our DFT code", "known_error": "In our tests on 61 crystals, our DFT code and VASP agreed within 0.05 eV on a centre and 1 point on a share nine times in ten, but another choice of orbitals often changes a share by 10 to 60% of itself, and typically moves a centre by 0.1 eV, or by 0.3 for an early metal's d and 0.7 for a metal's p."}, "notes": ["Our DFT code projects the states on free atoms' orbitals, made orthogonal by Löwdin's method, and our own script averages over energy, so counts and shares are approximate.", "A shell's centre is the mean energy of the middle 80% of its filled states, over all its element's atoms, and its marks are the means around their 10% and 90% points. Its count includes its share of the bonds, so a formally empty shell has one too.", "Energies are from the valence-band top, and states are counted down to −17 eV. A shell may have gaps between its marks, so its centre is a mean and needn't be a level. Weight in a distant band can pull a mark far out, and the centre too.", "The shares of the highest filled and the lowest empty state are means over any states that are degenerate with them. Those within 0.3 eV can differ, since a flatter band nearby can outweigh that state.", "The rest of the states lies in shells that aren't named, such as most elements' outer s, or in no orbital, as between the atoms. Most metals' empty p shells aren't projected on, so their neighbours' counts and shares take in part of that weight.", "The empty d shells of Ba and Ca are projected on for the shares, and not for the counts.", "The d shells of Ba and Ca are wide enough to take in part of the neighbours' states, so their weight in the filled states can be too high.", "These states are calculated without spin–orbit coupling, which would split Ba 5p."], "caution": "The crystal's structure or ground state is in some doubt; see the notes after the results.", "values": {"filled_shells": {"Ba 5p": {"electrons_per_atom": 6.0, "centre_eV": -13.16, "lower_mark_eV": -13.3, "upper_mark_eV": -12.4}, "As 4s": {"electrons_per_atom": 1.8, "centre_eV": -9.69, "lower_mark_eV": -10.1, "upper_mark_eV": -9.0}, "As 4p": {"electrons_per_atom": 5.0, "centre_eV": -1.64, "lower_mark_eV": -2.7, "upper_mark_eV": -0.7}}, "shares_within_0.3_eV_of_the_valence_band_top_percent": {"As 4p": 73, "Ca 3d": 14, "Ba 5d": 4, "As 4s": 1, "the rest": 8}, "shares_within_0.3_eV_of_the_conduction_band_bottom_percent": {"Ca 3d": 65, "Ba 5d": 15, "As 4p": 4, "As 4s": 1, "the rest": 14}, "shares_of_the_highest_filled_state_percent": {"As 4p": 80, "Ca 3d": 12, "the rest": 7}, "shares_of_the_lowest_empty_state_percent": {"Ca 3d": 64, "Ba 5d": 19, "As 4p": 2, "As 4s": 1, "the rest": 15}}, "structure": {"cell": {"a": 17.552, "b": 4.68, "c": 7.497, "beta": 95.04}, "sites": [["Ba", "2a", 0, 0, 0], ["Ca", "2c", 0, 0, 0.5], ["Ca", "4i", 0.3252, 0, 0.0096], ["Ca", "4i", 0.336, 0, 0.5205], ["As", "4i", 0.1915, 0, 0.2427], ["As", "4i", 0.4529, 0, 0.2686]], "relaxed_in": "r²SCAN+rVV10", "starting_structure": "a calculated one from the Alexandria database"}, "ground_state": {"method": "r²SCAN+rVV10", "program": "our DFT code", "energy_above_hull_meV_per_atom": 107, "magnetic_order": "none"}, "notes_on_the_results": {"notes": ["The highest energy at which Ba 5p holds most of the states is −12.90 eV, and the next band begins 2.55 eV above that.", "The remaining notes are on the crystal's structure and ground state.", "At its size, the gap in r²SCAN+rVV10 is typically 20 to 40% too narrow, by our tests, and can be under half the real one."]}, "run_times": {"this_property": ["Our DFT code, r²SCAN+rVV10 single point with density of states, 2 runs (10 atoms, 144 k-points, 1,152-point k-mesh for the density of states): 47 to 48 s each on 16 vCPUs (AMD EPYC).", "Of these, the runs added for the analysis of the shells (methods run: r²SCAN+rVV10) used 13 vCPU-minutes.", "Of these, the runs added for the analysis of the band edges (methods run: r²SCAN+rVV10) used 13 vCPU-minutes.", "A calculation may also rest on runs that weren't added for it."]}}